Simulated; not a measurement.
{"formula": "ZnAl2Te4", "space_group": "I-4", "property": "point defect", "of": {"defect": "Te on Al's site", "site": ["Al", "2b", 0, 0, 0.5]}, "method": {"name": "r²SCAN+rVV10 supercell at one k-point, searched from several starting structures in PBEsol, corrected for its size, and set against HSE06's band edges", "program": "VASP 6.6.1, with our DFT code for the band edges and the permittivity, and pydefect 0.10.1 for the correction", "known_error": "This sort of defect wasn't checked systematically, but donors' levels deeper than 0.1 eV were 0.4 eV from measured ones on average, and anion vacancies' 0.6 eV; formation energies were 0.5 eV off for Schottky and Frenkel pairs, nearly all in halides, and a like calculation of neutral oxygen vacancies was 0.8 eV off."}, "notes": ["Charges from +3 to −3 were calculated, in a supercell of 56 atoms whose images lie 12.0 Å apart. There, at one mean-value k-point, away from Γ, VASP relaxed 23 defect structures with PBEsol, and then, with r²SCAN+rVV10, the best at each charge that the defect held. A relaxation stops, often at its first step in the second functional, once it is predicted to gain under 4 meV more in the first or 8 meV in the second, and that gain is counted. One that runs out of steps may have up to 50 meV left. The size correction (after Kumagai and Oba) uses a static permittivity of 9.6 to 9.8 by axis. Of two sites it is on the one that is lowest at a charge of +3, by 0.18 eV in PBEsol. Its other charges were started only there, and on another site its levels may differ.", "The remaining notes are on the crystal's structure and ground state.", "The gap in r²SCAN+rVV10 is typically 20 to 30% too narrow, by our tests.", "With spin–orbit coupling a gap in r²SCAN+rVV10 is usually too narrow, so it needn't be nearer the real one than the gap without."], "caution": "Some of these results are doubtful; see the notes after them.", "structure": {"cell": {"a": 6, "c": 11.829}, "sites": [["Zn", "2a", 0, 0, 0], ["Al", "2b", 0, 0, 0.5], ["Al", "2c", 0, 0.5, 0.25], ["Te", "8g", 0.2349, 0.2617, 0.6328]], "relaxed_in": "r²SCAN+rVV10", "starting_structure": "a calculated one from the Materials Project"}, "values": {"host_band_gap_eV": 2.44, "stable_charges": [1, 0, -1, -3], "further_charges_may_be_stable": true, "transition_levels": [{"charges": "+1/0", "above_valence_band_eV": 0.82, "below_conduction_band_eV": 1.63}, {"charges": "0/-1", "above_valence_band_eV": 1.3, "below_conduction_band_eV": 1.14}, {"charges": "-1/-3", "above_valence_band_eV": 2.06, "below_conduction_band_eV": 0.38}], "formation_energy_with_fermi_level_at_valence_band_top_eV": {"+2": 0.93, "+1": 0.72, "0": 1.53, "-1": 2.84, "-2": 4.92, "-3": 6.96}, "formation_energy_with_fermi_level_in_mid_gap_eV": 1.53, "growth_for_these_energies": {"favours_the_defect": "most", "chemical_potentials_from_elements_at_0_K_eV": {"Te": 0.0, "Al": -1.4}, "in_equilibrium_with": ["elemental Te", "solid ZnTe from the Materials Project"]}, "opposite_growth": {"chemical_potentials_from_elements_at_0_K_eV": {"Te": -0.93, "Al": 0.0}, "in_equilibrium_with": ["elemental Al", "solid ZnTe from the Materials Project"], "adds_to_formation_energy_eV": 2.33}, "unpaired_electrons": {"+1": 0, "0": 1, "-1": 0, "-3": 0}, "capture_of_a_carrier": {"charge_before": -1, "captures": "hole", "zero_phonon_line_eV": 1.3, "relaxation_energy_eV": 0.23, "mean_phonon_energy_meV": 21, "huang_rhys_factor": 10.9, "classical_barrier_to_nonradiative_capture_eV": 1.24, "emission_peak_if_radiative_eV": 1.07, "emission_width_at_300_K_eV": 0.26}}, "ground_state": {"method": "r²SCAN+rVV10", "program": "our DFT code", "energy_above_hull_meV_per_atom": 0, "magnetic_order": "none"}, "notes_on_the_results": {"notes": ["Aligned by the mean electrostatic potential, HSE06's valence-band top lies 0.26 eV below r²SCAN+rVV10's, and its conduction-band bottom 0.15 eV above r²SCAN+rVV10's, whose gap is 2.04 eV with the supercell's settings. These values leave out spin–orbit coupling, which narrows the ground state's gap by 0.27 eV. Unless it is said below, a deep level stays put while those edges move, so its depth changes by that edge's shift.", "The level (−1/−3) takes more than one electron at once, but there the charge −2 lies 0.02 eV higher, so near that a negative U isn't shown.", "At a charge of +1, it has 4 Te at 2.90 to 2.98 Å, where Al had 4 Te at 2.63 Å. At a charge of 0, with one unpaired electron and 83% of the atoms' spin on two Te, it has 4 Te at 2.90 to 3.35 Å, where Al had 4 Te at 2.63 Å, and lies 0.7 Å off the site. At a charge of −1, it has 3 Te at 2.91 Å and 1 Al at 3.43 Å, where Al had 4 Te at 2.63 Å (of which 1 Te is now 3.66 Å away), and lies 1.0 Å off the site. At a charge of −3, it has 1 Al at 2.67 Å and 2 Te at 2.81 to 2.93 Å, where Al had 4 Te at 2.63 Å (of which 2 Te are now 3.65 to 3.68 Å away), and lies 1.5 Å off the site, and one Te atom has moved 1.0 Å away from the defect's site.", "At a charge of −1 the defect can capture a hole from the valence-band top, which frees 1.30 eV. The atoms then move, by 4.3 amu^½ Å in mass-weighted distance, and give 0.23 eV to phonons, so the emission peaks at 1.07 eV. Of that relaxation, 0.04 eV is the correction for the cell's size, mostly for the ions' polarisation beyond it. The motion and its forces are only those within the cell. By the forces that set off that motion, the phonons' mean energy is 21 meV, and so the Huang–Rhys factor is 11. That makes the band 0.17 eV wide at half its height in the cold, and 0.26 eV at 300 K. The two states' parabolas cross 1.2 eV up, which is the classical barrier to capture without light. Any error in HSE06's gap passes into these energies. Stiff modes rule the phonons' mean energy, so the Huang–Rhys factor is a lower bound. In our tests in GaN, this method's emission peaks were 0.15 to 0.9 eV too low.", "With the Fermi level less than 0.12 eV below the conduction-band bottom its energy is below zero, so it would form until it had pushed the Fermi level back.", "At a charge of +2, where it isn't stable, the last carriers may be the band's own, which only so small a cell holds near the defect. Only the nearest neighbours are listed, so longer bonds may be left out. HSE06 often makes so wide a gap too narrow, by a few tenths of an eV or, in the widest, by over 2 eV, so levels may lie further from one edge or both than is given, and one just inside the true gap may be missed. The edges' error also passes into the formation energies of charged states, and of those with a shallow or localised carrier."]}, "run_times": {"this_property": ["Our DFT code, r²SCAN single point, 2 runs (7 atoms): 8 s (4×4×4 k-mesh) and 13 s (200 k-points) on 4 vCPUs (AMD EPYC).", "Our DFT code, r²SCAN single point with band energies, 3 runs (7 atoms): from 8 s (5×5×5 k-mesh, bands at 4 k-points) to 15 s (4×4×4 k-mesh, bands at 62 k-points) on 4 vCPUs (AMD EPYC), summing to 37 s.", "Our DFT code, HSE06 single point with band energies (7 atoms, 4×4×4 k-mesh, bands at 2 k-points): 48 s on 16 vCPUs (AMD EPYC).", "Our DFT code, r²SCAN DFPT Γ-point phonons, permittivity and Born charges with their ground state (7 atoms, 75 k-points, 7×7×7 k-mesh for the density and further k-points of its own for the field's response): 44 s on 16 vCPUs (AMD EPYC).", "pydefect, finite-size charge corrections, 26 runs: 1 to 3 s each on 4 vCPUs (AMD EPYC), summing to 61 s.", "Its runs, timed or not, include those on the perfect crystal, and any on an element, but not those behind its hull of competing phases."]}}